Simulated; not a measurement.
{"formula": "CrGe", "space_group": "P2_13", "property": "core-level shift in X-ray photoemission", "of": {"line": "Cr 2p", "reference": "chromium, in space group 229"}, "method": {"name": "r²SCAN without spin–orbit coupling, with a core electron lifted to the Fermi level on one atom in a supercell of 32 atoms, and the valence electrons relaxed (ΔSCF). Our own script subtracts the reference crystal's result", "program": "VASP 6.6.1", "known_error": "Our only tests on magnets were ten lines of Fe, Co, Ni, NiO, Co₃Sn₂S₂, CuBi₂O₄ and VN (to which r²SCAN gives moments), of which divalent Cu's lay 1.5 eV below the measured one, and the others from 0.7 below to 0.4 above, while in ionic oxides without moments most lines were about 1 eV too high."}, "notes": ["A positive shift is a higher binding energy than the reference's. The initial-state part is from the level's depth in the ground state, and the screening part is positive where the hole is screened less well than in the reference. Satellites, vibrations and surfaces are left out.", "The level's depth is from the crystal's own cell, and the screening part from two runs of the supercell with the same settings, with the hole and without. There the hole's atom is a species of its own, and the others may have softer PAW files.", "The reference was calculated at its measured structure.", "The remaining notes are on the crystal's structure and ground state.", "r²SCAN puts the magnetic metals Cr, Fe and Co too low in energy beside many of their compounds, so one that has been made can seem unstable, most of all where that element is among its competing phases.", "A non-collinear magnetic order, of which none was calculated, may be lower.", "r²SCAN can give a metal moments that are too large, or that the real one lacks, and can choose the wrong order.", "r²SCAN's large moments on Cr made several metals' volumes over 5% too large in our tests."], "caution": "The crystal's structure or ground state is in some doubt; see the notes after the results.", "values": {"binding_energy_from_the_fermi_level_eV": 573.43, "binding_energy_shift_eV": -0.83, "initial_state_part_eV": -0.86, "screening_part_eV": 0.03, "counted_from": "the Fermi level", "reference_counted_from": "the Fermi level"}, "structure": {"cell": {"a": 4.895}, "sites": [["Cr", "4a", 0.1128, 0.1128, 0.1128], ["Ge", "4a", 0.4039, 0.4039, 0.4039]], "relaxed_in": "r²SCAN", "starting_structure": "a calculated one from the Materials Project"}, "ground_state": {"method": "r²SCAN", "program": "our DFT code", "energy_above_hull_meV_per_atom": 69, "magnetic_order": "antiferromagnetic"}, "notes_on_the_results": {"notes": ["The spins were started in the crystal's antiferromagnetic order. The reference, chromium, is calculated with no moments allowed, so any shift includes what the moments themselves do. The calculated moment on Cr, if it is real, would split the line into a multiplet. That is left out, since the level is averaged over both spins, so a spectrum's tallest peak may lie elsewhere. The hole changes its atom's valence moment from 2.7 to 3.3 μB. A real line then has satellites, and this is the energy of its best screened part.", "The remaining notes are on the crystal's structure and ground state.", "In its magnetic order, a distortion strains the crystal by up to 0.4% and shifts atoms by up to 0.07 Å, which is averaged out in the structure that is given."]}, "run_times": {"this_property": ["VASP, r²SCAN ground state with its core levels, 2 runs: 15 s (1 atom, 26×26×26 k-mesh) and 9.8 min (8 atoms, 686 k-points, spin-polarised) on 16 vCPUs.", "VASP, r²SCAN ΔSCF core-level binding energy from a ground state and a core-hole run, 2 runs (32 atoms, 4×4×4 k-mesh): 8.5 min and 90 min (spin-polarised) on 16 vCPUs (AMD EPYC).", "Together these used 29 vCPU-hours.", "Its runs, timed or not, include those on its reference."]}}